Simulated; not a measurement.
{"formula": "Ga5As3S3", "space_group": "Pmm2", "property": "point defect", "of": {"defect": "Mg on Ga's site", "site": ["Ga", "2g", 0, 0.3454, 0.0274]}, "method": {"name": "r²SCAN supercell at one k-point, searched from several starting structures in PBEsol, corrected for its size, and set against HSE06's band edges", "program": "VASP 6.6.1, with our DFT code for the band edges and the permittivity, and pydefect 0.10.1 for the correction", "known_error": "Twenty-four acceptors' levels were 0.26 eV from measured ones on average, and mostly too deep, and localised holes were up to 0.8 eV too deep; formation energies were 0.5 eV off for Schottky and Frenkel pairs, nearly all in halides, and a like calculation of neutral oxygen vacancies was 0.8 eV off."}, "notes": ["Charges from +1 to −1 were calculated, in a supercell of 55 atoms whose images lie 9.6 Å apart. There, at one mean-value k-point, away from Γ, VASP relaxed twelve defect structures with PBEsol, and then, with r²SCAN, the best at each charge that the defect held. A relaxation stops, often at its first step in the second functional, once it is predicted to gain under 4 meV more in the first or 8 meV in the second, and that gain is counted. One that runs out of steps may have up to 50 meV left. The size correction (after Kumagai and Oba) uses a static permittivity of 10.2 to 12.7 by axis. Of three sites it is on the one that is lowest at a charge of −1, by 0.53 and 0.88 eV in PBEsol. Its other charges were started only there, and on another site its levels may differ.", "Only the nearest neighbours are listed, so longer bonds may be left out.", "The remaining notes are on the crystal's structure and ground state.", "The gap in r²SCAN is typically 20 to 30% too narrow, by our tests."], "caution": "Some of these results are doubtful; see the notes after them.", "structure": {"cell": {"a": 3.884, "b": 11.606, "c": 5.577}, "sites": [["Ga", "1a", 0, 0, 0], ["Ga", "2g", 0, 0.3454, 0.0274], ["Ga", "2h", 0.5, 0.1748, 0.5042], ["As", "1c", 0.5, 0, 0.2597], ["As", "2g", 0, 0.1767, 0.7627], ["S", "1b", 0, 0.5, 0.7964], ["S", "2h", 0.5, 0.3401, 0.2738]], "relaxed_in": "r²SCAN", "starting_structure": "a calculated one, made by putting other elements into a structure from the Materials Project or the Crystallography Open Database and relaxing it with the learned potential PET-OMat"}, "values": {"host_band_gap_eV": 1.71, "stable_charges": [0, -1], "further_charges_may_be_stable": true, "transition_levels": [{"charges": "0/-1", "above_valence_band_eV": 0.49, "below_conduction_band_eV": 1.22, "kind": "hole localised at the defect"}], "formation_energy_with_fermi_level_at_valence_band_top_eV": {"0": 1.21, "-1": 1.7}, "formation_energy_with_fermi_level_in_mid_gap_eV": 0.85, "growth_for_these_energies": {"favours_the_defect": "most", "chemical_potentials_from_elements_at_0_K_eV": {"Mg": -2.77, "Ga": -0.91}, "in_equilibrium_with": ["the phases into which the crystal would decompose, in its place", "elemental As", "solid GaAs from the Materials Project", "solid Ga₂S₃ from the Materials Project", "solid MgGa₂S₄ from the Materials Project"]}, "unpaired_electrons": {"0": 1, "-1": 0}, "capture_of_a_carrier": {"charge_before": 0, "captures": "electron", "zero_phonon_line_eV": 1.22, "relaxation_energy_eV": 0.57, "mean_phonon_energy_meV": 30, "huang_rhys_factor": 19.3, "classical_barrier_to_nonradiative_capture_eV": 0.18, "emission_peak_if_radiative_eV": 0.65, "emission_width_at_300_K_eV": 0.43}}, "ground_state": {"method": "r²SCAN", "program": "our DFT code", "energy_above_hull_meV_per_atom": 20, "magnetic_order": "none"}, "notes_on_the_results": {"notes": ["Aligned by the mean electrostatic potential, HSE06's valence-band top lies 0.19 eV below r²SCAN's, and its conduction-band bottom 0.23 eV above r²SCAN's, whose gap is 1.29 eV with the supercell's settings. Unless it is said below, a deep level stays put while those edges move, so its depth changes by that edge's shift.", "At the level (0/−1) the hole is localised on a pair of S that were 3.94 Å apart. Its energy is taken from the orbital that it empties, in the distorted cell with that orbital filled, since r²SCAN would spread it out, and moves with the valence-band top from r²SCAN to HSE06. It isn't known whether the defect can turn positive, since no starting structure put a second hole into the first one's distortion.", "At a charge of −1, it has 3 S at 2.32 to 2.49 Å and 1 As at 2.61 Å, where Ga had 3 S at 2.21 to 2.38 Å and 1 As at 2.45 Å, and lies 0.3 Å off the site. At a charge of 0 the defect has the localised hole. It is shared by two S, which close from 3.94 to 3.18 Å and hold 54% and 29% of its orbital.", "These energies put the crystal 20 meV per atom above its competing phases of other formulas, which is within the functional's error, so it is taken as level with them, which narrows the chemical potentials' range or fixes them.", "At a charge of 0 the defect can capture an electron from the conduction-band bottom, which frees 1.22 eV. The atoms then move, by 4.2 amu^½ Å in mass-weighted distance, and give 0.57 eV to phonons, so the emission peaks at 0.65 eV. Of that relaxation, 0.08 eV is the correction for the cell's size, mostly for the ions' polarisation beyond it. The motion and its forces are only those within the cell. By the forces that set off that motion, the phonons' mean energy is 30 meV, and so the Huang–Rhys factor is 19. That makes the band 0.31 eV wide at half its height in the cold, and 0.43 eV at 300 K. The two states' parabolas cross 0.18 eV up, which is the classical barrier to capture without light. Any error in HSE06's gap passes into these energies. Stiff modes rule the phonons' mean energy, so the Huang–Rhys factor is a lower bound. In our tests in GaN, this method's emission peaks were 0.15 to 0.9 eV too low.", "With the Fermi level at the valence-band top, the formation energy is 2.79 eV at a charge of +1. By these runs that charge is never stable, and in a larger cell the defect may not keep it.", "With the Fermi level less than 0.01 eV below the conduction-band bottom its energy is below zero, so it would form until it had pushed the Fermi level back."]}, "run_times": {"this_property": ["Our DFT code, r²SCAN single point (11 atoms, 32 k-points): 12 s on 4 vCPUs (Intel Xeon).", "Our DFT code, HSE06 single point with band energies (11 atoms, 64 k-points, bands at 4 k-points): 1.8 min on 16 vCPUs (AMD EPYC).", "Our DFT code, r²SCAN single point with band energies (11 atoms, 72 k-points, bands at 4 k-points): 20 s on 4 vCPUs (Intel Xeon).", "Our DFT code, r²SCAN DFPT Γ-point phonons, permittivity and Born charges with their ground state (11 atoms, 100 k-points, further k-points of its own for the field's response): 2.2 min on 16 vCPUs (Intel Xeon).", "pydefect, finite-size charge corrections, 18 runs: 2 to 5 s each on 4 vCPUs (AMD EPYC), summing to 49 s.", "Its runs, timed or not, include those on the perfect crystal, and any on an element, but not those behind its hull of competing phases."]}}